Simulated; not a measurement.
{"material": "amorphous SiO₂/largely crystalline HfO₂ with an oxide layer of 75% C and 25% Lu", "family": "dipole layers between amorphous silica and largely crystalline hafnia", "design": {"dopant": "Lu", "codopant": "C", "share": 75}, "added_cations_1e14_per_cm2": {"C": 5.44, "Lu": 1.81}, "method": "Learned potentials made this structure. NEP89 quenched the two films, and PET-MAD relaxed them, and then, with every mass set to 25 u, melted the middle of the stack at 5000 K, held it at 3200 K for 4.5 ps, cooled it to 1400 K in 9 ps and then to 100 K, and relaxed it. r²SCAN at 500 eV (PAW, Γ point, dipole correction) then relaxed it for up to 12 steps, towards 0.12 eV/Å. Atoms tagged 0 stayed where the potentials put them, and those tagged 2 moved as one body. The undoped stacks' and crystalline oxides' values were calculated beforehand in the DFT code, with the same PAW files. A threshold shift is the vacuum step of a blank, which is the same stack with a layer of HfO₂, less this stack's. In trials with C alone, no chain of bonds joined the silica to the hafnia in 12 of 16 cells. The shift of such a cell is that of two separate faces with the oxide between them, and not of a bonded gate stack. About half of the carbon was free CO₂.", "check_against_measurements": "This method missed its check: for six elements, differences between mean shifts were 0.32 V off, where 0.25 was allowed and predicting no change gives 0.44. That supports a large change's direction, and not its size. The other quantities are unchecked. No measured shift was compared for C. No measured shift was compared for Lu.", "limits": "There is no silicon channel, gate metal or fixed charge, and the layer was put at the interface by hand. The potentials have no explicit long-range electrostatics. PET-MAD's energies favour large dipoles more than r²SCAN's do, so it probably exaggerates differences between layers. The slab's free faces can set its gap. The melt's height is fixed by an assumed volume for each oxide, which the added thickness mostly repeats.", "note": "This is one small glass. Its step scatters from glass to glass by 0.6 to 1.2 V, depending on the layer, so only the mean of many is a prediction. A state's shares are as the DFT code divides it among the atoms, and another division would give other shares.", "zero_of_the_shifts": "The blank only adds HfO₂ to HfO₂, which should shift nothing, yet its vacuum step lies 0.26 ± 0.05 V from that of the stack with no layer, for an unknown cause. So the zero of these shifts is unsure by about that much, and those from the blank were mostly more negative than the measured ones.", "threshold_shift_of_all_cells_V": {"mean": -0.466, "standard_error": 0.112, "cells": 119, "mean_from_the_stack_with_no_layer": -0.196}, "r2SCAN": {"vacuum_step_hafnia_less_silica_eV": -2.12, "slab_gap_eV": 3.936, "highest_filled_state_shares": {"Si": 0.04, "O": 0.92, "Hf": 0.0, "Lu": 0.04, "C": 0.0}, "lowest_empty_state_shares": {"Si": 0.0, "O": 0.4, "Hf": 0.6, "Lu": 0.0, "C": 0.0}, "threshold_shift_V": 0.099, "largest_force_left_eV_per_angstrom": 0.917, "dopants": {"C": {"effective_coordination_number": 2.29, "oxygen_bond_angstrom": 1.202, "share_of_its_oxygens_on_Si": 0.0, "share_of_its_oxygens_on_Hf": 0.43}, "Lu": {"effective_coordination_number": 4.76, "oxygen_bond_angstrom": 2.177, "share_of_its_oxygens_on_Si": 0.2, "share_of_its_oxygens_on_Hf": 0.6}}, "Si_O_Si_bridges": 47, "oxygens_on_one_Si": 2, "O_O_bonds": 0}, "structure_from_the_learned_potentials": {"cell_angstrom": [10.5, 10.5, 30.0], "elements": "Si O O Si O O Si O O O O O O O O O O O Si Si O Si O O O O Si Si O O Si O O Si Si O Si O Si Si O O O O Si Si O O O O O O O Si Si O O O Si Si Si O O Si O O O Si O O O Si O Hf Hf O Hf O O O Hf O O Hf O O O O O O Hf Hf Hf O O O O Hf O Hf Hf O O Hf Hf O O Hf O Hf Hf O Hf O Hf O Hf O O O O O Hf O O Hf O O O Hf O O O O O O O O O O O Hf O Hf Lu O O O O C C O O Lu O C O O O O O C O C C O O", "tags": "11011001011100100110111101100100010001010000011110010010001101101000101011122212211221222112121122221112122112222112111122112212112121122122111211111111111111111111111", "positions_angstrom": [[4.263, 9.758, 11.47], [3.589, 6.809, 9.651], [6.627, 9.704, 5.385], [9.472, 1.949, 12.076], [7.59, 6.232, 12.195], [6.718, 4.893, 7.579], [4.509, 2.993, 8.292], [5.898, 2.895, 9.111], [7.6, 8.615, 7.677], [0.328, 1.0, 12.362], [5.141, 5.849, 11.427], [7.303, 9.864, 10.078], [5.556, 5.339, 5.242], [1.045, 4.351, 5.903], [4.267, 9.838, 9.85], [8.348, 3.036, 8.243], [1.243, 9.675, 5.516], [7.34, 4.767, 10.151], [0.932, 6.173, 11.038], [0.204, 8.68, 6.293], [4.016, 8.207, 11.874], [7.385, 10.03, 11.702], [2.934, 0.133, 11.906], [1.079, 7.329, 9.904], [4.457, 6.346, 7.362], [8.173, 0.91, 12.046], [3.777, 6.733, 11.248], [7.862, 9.688, 6.462], [9.864, 2.401, 6.206], [0.802, 4.677, 10.39], [4.021, 10.445, 8.402], [7.293, 3.114, 5.794], [2.915, 6.08, 5.269], [0.67, 3.119, 9.887], [3.371, 5.82, 8.424], [4.822, 3.277, 6.713], [7.117, 3.914, 8.823], [8.211, 8.753, 12.389], [1.555, 5.878, 6.158], [6.675, 6.047, 10.897], [3.652, 4.265, 8.842], [3.831, 10.454, 5.282], [1.917, 5.953, 7.74], [3.85, 1.557, 8.491], [6.113, 4.17, 6.241], [1.489, 0.628, 11.268], [6.772, 7.302, 9.861], [2.02, 9.896, 16.093], [5.756, 10.136, 12.088], [1.891, 1.73, 6.135], [5.171, 9.845, 7.42], [1.764, 2.026, 10.451], [8.015, 0.734, 6.951], [0.844, 2.901, 6.639], [8.801, 7.212, 12.694], [9.223, 9.119, 5.784], [2.683, 10.059, 7.566], [0.941, 3.118, 8.253], [0.275, 8.656, 9.486], [7.704, 8.506, 9.292], [2.395, 0.167, 6.08], [2.376, 6.144, 11.844], [10.169, 6.692, 11.904], [8.362, 2.306, 6.772], [0.877, 9.941, 10.295], [4.749, 7.971, 5.363], [0.517, 7.113, 5.901], [4.431, 6.442, 5.748], [9.23, 8.266, 9.763], [0.293, 8.938, 7.9], [9.776, 2.562, 10.556], [5.069, 9.499, 5.821], [6.435, 2.66, 14.704], [6.532, 2.133, 20.621], [9.12, 0.351, 19.531], [3.715, 9.132, 22.938], [4.832, 7.383, 23.227], [6.197, 0.38, 24.7], [10.344, 7.318, 21.02], [3.713, 5.637, 22.939], [4.83, 0.382, 23.225], [7.94, 9.257, 19.04], [8.614, 3.904, 17.239], [7.496, 9.126, 24.328], [3.715, 2.134, 22.937], [7.672, 0.362, 20.982], [8.965, 5.629, 22.939], [6.241, 2.126, 22.741], [8.64, 0.376, 24.75], [4.145, 7.679, 17.043], [1.394, 5.183, 17.028], [2.247, 9.13, 24.332], [1.118, 5.636, 20.677], [3.391, 3.884, 24.751], [10.47, 9.24, 19.112], [5.106, 3.835, 21.079], [8.64, 3.874, 24.749], [4.83, 3.885, 23.225], [8.644, 7.378, 24.756], [7.492, 2.125, 24.326], [3.886, 0.385, 19.527], [5.219, 9.202, 19.166], [5.839, 7.612, 14.438], [2.244, 2.132, 24.327], [3.956, 7.59, 19.282], [0.948, 3.883, 24.701], [8.966, 9.126, 22.938], [1.296, 9.116, 20.595], [2.383, 7.219, 20.601], [10.084, 7.378, 23.23], [10.08, 3.877, 23.226], [0.995, 9.121, 22.748], [7.495, 5.627, 24.328], [10.441, 2.082, 19.124], [6.588, 9.108, 20.619], [3.396, 7.385, 24.758], [1.298, 2.111, 20.619], [7.551, 7.232, 20.615], [5.199, 2.104, 19.099], [5.151, 0.418, 21.108], [6.243, 9.124, 22.744], [6.203, 7.378, 24.701], [3.884, 3.687, 19.199], [2.378, 4.051, 20.534], [6.198, 3.881, 24.699], [2.244, 5.633, 24.331], [10.393, 0.391, 21.113], [0.991, 2.126, 22.743], [7.598, 4.02, 20.575], [9.137, 3.678, 19.277], [6.242, 5.628, 22.743], [2.724, 9.254, 19.126], [0.992, 5.626, 22.745], [10.328, 3.9, 21.051], [2.687, 1.982, 19.147], [3.39, 0.384, 24.75], [8.964, 2.125, 22.935], [4.846, 5.628, 19.157], [0.953, 7.377, 24.706], [0.949, 0.382, 24.701], [7.959, 2.007, 19.116], [6.284, 5.622, 20.631], [5.077, 7.415, 21.074], [10.08, 0.377, 23.226], [9.002, 4.685, 14.586], [9.081, 6.731, 14.182], [5.447, 2.702, 12.606], [2.573, 6.551, 15.822], [9.23, 3.119, 13.146], [2.939, 10.381, 16.578], [5.94, 2.667, 13.648], [3.846, 0.386, 17.117], [2.903, 4.108, 17.519], [9.116, 7.493, 19.223], [7.966, 5.646, 18.433], [0.827, 1.853, 15.299], [2.403, 0.362, 20.991], [4.457, 9.459, 14.653], [10.305, 1.532, 15.742], [1.873, 2.144, 14.9], [0.249, 4.572, 15.658], [3.061, 7.081, 16.857], [7.552, 5.533, 16.194], [7.998, 5.045, 17.235], [5.146, 8.528, 14.548], [2.328, 6.89, 17.969], [0.184, 5.366, 18.798]]}, "structure_after_r2SCAN": {"cell_angstrom": [10.5, 10.5, 30.0], "elements": "Si O O Si O O Si O O O O O O O O O O O Si Si O Si O O O O Si Si O O Si O O Si Si O Si O Si Si O O O O Si Si O O O O O O O Si Si O O O Si Si Si O O Si O O O Si O O O Si O Hf Hf O Hf O O O Hf O O Hf O O O O O O Hf Hf Hf O O O O Hf O Hf Hf O O Hf Hf O O Hf O Hf Hf O Hf O Hf O Hf O O O O O Hf O O Hf O O O Hf O O O O O O O O O O O Hf O Hf Lu O O O O C C O O Lu O C O O O O O C O C C O O", "tags": "11011001011100100110111101100100010001010000011110010010001101101000101011122212211221222112121122221112122112222112111122112212112121122122111211111111111111111111111", "positions_angstrom": [[4.234, 9.764, 11.471], [3.584, 6.807, 9.656], [6.627, 9.704, 5.385], [9.447, 1.922, 11.99], [7.609, 6.186, 12.21], [6.718, 4.893, 7.579], [4.509, 2.993, 8.292], [5.896, 2.9, 9.113], [7.6, 8.615, 7.677], [0.297, 0.99, 12.329], [5.146, 5.857, 11.434], [7.214, 9.849, 10.061], [5.556, 5.339, 5.242], [1.045, 4.351, 5.903], [4.235, 9.831, 9.854], [8.348, 3.036, 8.243], [1.243, 9.675, 5.516], [7.335, 4.748, 10.168], [0.912, 6.185, 11.055], [0.204, 8.68, 6.293], [4.009, 8.207, 11.88], [7.321, 10.035, 11.678], [2.911, 0.136, 11.918], [1.055, 7.346, 9.925], [4.457, 6.346, 7.362], [8.15, 0.892, 11.977], [3.768, 6.737, 11.251], [7.862, 9.688, 6.462], [9.864, 2.401, 6.206], [0.764, 4.687, 10.406], [4.021, 10.445, 8.402], [7.293, 3.114, 5.794], [2.915, 6.08, 5.269], [0.677, 3.129, 9.877], [3.371, 5.82, 8.424], [4.822, 3.277, 6.713], [7.117, 3.914, 8.823], [8.129, 8.749, 12.37], [1.555, 5.878, 6.158], [6.683, 6.038, 10.899], [3.652, 4.265, 8.842], [3.831, 10.454, 5.282], [1.917, 5.953, 7.74], [3.85, 1.557, 8.491], [6.113, 4.17, 6.241], [1.485, 0.649, 11.255], [6.805, 7.284, 9.871], [1.648, 9.079, 15.868], [5.71, 10.168, 12.1], [1.891, 1.73, 6.135], [5.171, 9.845, 7.42], [1.783, 2.066, 10.48], [8.015, 0.734, 6.951], [0.844, 2.901, 6.639], [8.777, 7.248, 12.706], [9.223, 9.119, 5.784], [2.683, 10.059, 7.566], [0.941, 3.118, 8.253], [0.274, 8.683, 9.486], [7.696, 8.514, 9.288], [2.395, 0.167, 6.08], [2.366, 6.149, 11.847], [10.155, 6.714, 11.938], [8.362, 2.306, 6.772], [0.9, 9.971, 10.264], [4.749, 7.971, 5.363], [0.517, 7.113, 5.901], [4.431, 6.442, 5.748], [9.222, 8.341, 9.787], [0.293, 8.938, 7.9], [9.779, 2.515, 10.476], [5.069, 9.499, 5.821], [6.411, 3.606, 13.935], [5.928, 1.491, 20.594], [8.521, -0.291, 19.514], [3.13, 8.488, 22.915], [4.247, 6.739, 23.204], [5.612, -0.264, 24.677], [9.758, 6.685, 21.001], [3.128, 4.993, 22.916], [4.245, -0.262, 23.202], [7.352, 8.619, 19.034], [7.967, 3.3, 17.239], [6.911, 8.482, 24.305], [3.13, 1.49, 22.914], [7.081, -0.276, 20.966], [8.38, 4.985, 22.916], [5.656, 1.482, 22.718], [8.055, -0.268, 24.727], [3.686, 6.992, 17.0], [0.842, 4.596, 16.996], [1.662, 8.486, 24.309], [0.526, 4.984, 20.65], [2.806, 3.24, 24.728], [9.894, 8.615, 19.087], [4.515, 3.189, 21.06], [8.055, 3.231, 24.726], [4.245, 3.241, 23.202], [8.06, 6.734, 24.733], [6.907, 1.482, 24.303], [3.286, -0.257, 19.495], [4.636, 8.563, 19.141], [5.583, 6.935, 14.385], [1.659, 1.488, 24.304], [3.384, 6.949, 19.222], [0.363, 3.239, 24.678], [8.382, 8.482, 22.915], [0.714, 8.463, 20.56], [1.789, 6.549, 20.51], [9.499, 6.734, 23.207], [9.495, 3.234, 23.203], [0.41, 8.477, 22.725], [6.91, 4.983, 24.305], [9.845, 1.445, 19.095], [5.997, 8.464, 20.595], [2.811, 6.741, 24.735], [0.698, 1.471, 20.589], [6.961, 6.59, 20.592], [4.605, 1.462, 19.073], [4.556, -0.222, 21.085], [5.658, 8.48, 22.721], [5.618, 6.734, 24.678], [3.286, 3.045, 19.178], [1.785, 3.409, 20.52], [5.613, 3.237, 24.676], [1.659, 4.989, 24.308], [9.8, -0.248, 21.091], [0.406, 1.482, 22.72], [6.998, 3.38, 20.55], [8.52, 3.028, 19.247], [5.658, 4.984, 22.72], [2.14, 8.607, 19.097], [0.408, 4.982, 22.722], [9.728, 3.259, 21.024], [2.09, 1.344, 19.136], [2.806, -0.26, 24.727], [8.379, 1.481, 22.912], [4.265, 4.983, 19.137], [0.368, 6.733, 24.683], [0.364, -0.262, 24.678], [7.36, 1.365, 19.1], [5.693, 4.986, 20.611], [4.481, 6.777, 21.045], [9.496, -0.267, 23.203], [8.628, 4.7, 14.324], [8.987, 6.801, 14.211], [5.221, 2.867, 12.08], [2.17, 5.82, 15.742], [9.155, 3.114, 13.002], [2.451, 9.648, 16.465], [5.819, 3.234, 12.996], [3.253, -0.26, 17.08], [2.31, 3.466, 17.517], [8.538, 6.858, 19.18], [7.399, 5.049, 18.441], [-0.009, 1.169, 15.457], [1.808, -0.286, 20.96], [4.545, 8.974, 14.815], [9.384, 0.829, 15.625], [1.108, 1.486, 15.323], [-0.373, 4.17, 15.643], [2.599, 6.406, 16.766], [7.396, 5.186, 16.199], [7.566, 4.516, 17.22], [5.06, 7.949, 14.605], [1.78, 6.315, 17.84], [-0.372, 4.758, 18.767]]}, "run_times": ["melt and quench of 2 cells with the learned potential PET-MAD, 64 runs (167 atoms): 2,391 to 5,762 s each on 4 vCPUs (AMD EPYC, Intel Xeon).", "r²SCAN relaxation, 122 runs (167 atoms): 195 to 1,183 s each on 16 vCPUs (AMD EPYC, Intel Xeon).", "HSE06 single point, 4 runs (167 atoms): 502 to 599 s each on 16 vCPUs (AMD EPYC).", "r²SCAN relaxation (167 atoms): 534 s on 16 vCPUs (AMD EPYC)."]}